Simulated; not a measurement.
{"formula": "Rb4Ge(P2Se6)2", "space_group": "Pca2_1", "property": "relaxed structure and ground state", "method": {"name": "PBE", "program": "VASP 6.6.1", "in_general": "The crystal is relaxed with density functional theory in VASP, a plane-wave PAW code, using PBE, a GGA functional, with spin. DFT starts from a learned potential's guess (PET-MAD or PET-OMat) where that lies near the starting structure, and from the starting structure too where the guess goes far. A few collinear magnetic orders are tried wherever a moment survives, and the relaxation keeps the starting symmetry unless such an order lowers it. All this is at 0 K, for perfectly ordered crystals, without zero-point energy, spin–orbit coupling, a Hubbard U or long-range dispersion forces. VASP gives the energies, forces and stresses, and our own optimiser moves the atoms and the cell, with the stress corrected for the finite cutoff."}, "structure": {"cell": {"a": 14.986, "b": 7.515, "c": 24.976}, "sites": [["Rb", "4a", 0.0397, 0.2049, 0], ["Rb", "4a", 0.1251, 0.3116, 0.4006], ["Rb", "4a", 0.1663, 0.7177, 0.1188], ["Rb", "4a", 0.1771, 0.6821, 0.7767], ["Ge", "4a", 0.0752, 0.1564, 0.6934], ["P", "4a", 0.0471, 0.7493, 0.3049], ["P", "4a", 0.0929, 0.1904, 0.84], ["P", "4a", 0.1, 0.3636, 0.5635], ["P", "4a", 0.2027, 0.1411, 0.5789], ["Se", "4a", 0.0116, 0.7344, 0.0167], ["Se", "4a", 0.0553, 0.9608, 0.237], ["Se", "4a", 0.0521, 0.4862, 0.2694], ["Se", "4a", 0.0549, 0.4417, 0.6502], ["Se", "4a", 0.091, 0.9359, 0.8794], ["Se", "4a", 0.1113, 0.9393, 0.6261], ["Se", "4a", 0.1334, 0.4181, 0.8872], ["Se", "4a", 0.1451, 0.8137, 0.3646], ["Se", "4a", 0.1925, 0.232, 0.1319], ["Se", "4a", 0.1683, 0.5927, 0.5302], ["Se", "4a", 0.1849, 0.1916, 0.7632], ["Se", "4a", 0.2388, 0.0213, 0.5039]], "relaxed_in": "PBE", "starting_structure": "a measured one from the Crystallography Open Database", "before_relaxation": {"space_group": "Pca2_1", "cell": {"a": 14.188, "b": 7.357, "c": 24.291}, "sites": [["Rb", "4a", 0.0294, 0.2111, 0], ["Rb", "4a", 0.1237, 0.3074, 0.3995], ["Rb", "4a", 0.1662, 0.6952, 0.1264], ["Rb", "4a", 0.1766, 0.6883, 0.7736], ["Ge", "4a", 0.08, 0.1574, 0.6939], ["P", "4a", 0.0488, 0.7488, 0.3057], ["P", "4a", 0.096, 0.1982, 0.841], ["P", "4a", 0.108, 0.3542, 0.5614], ["P", "4a", 0.2109, 0.1284, 0.5774], ["Se", "4a", 0.0144, 0.7388, 0.0187], ["Se", "4a", 0.0558, 0.9624, 0.2372], ["Se", "4a", 0.0603, 0.4869, 0.2678], ["Se", "4a", 0.0669, 0.4436, 0.649], ["Se", "4a", 0.0948, 0.941, 0.881], ["Se", "4a", 0.1139, 0.9334, 0.6271], ["Se", "4a", 0.1322, 0.4314, 0.8887], ["Se", "4a", 0.1488, 0.8162, 0.3677], ["Se", "4a", 0.1784, 0.2152, 0.1311], ["Se", "4a", 0.1843, 0.5721, 0.5247], ["Se", "4a", 0.1934, 0.1947, 0.7644], ["Se", "4a", 0.2451, 0.0124, 0.5003]]}}, "values": {"volume_Å3_per_atom": 33.49, "density_g_per_cm3": 3.51, "formation_energy_eV_per_atom": -0.559, "band_gap_eV": 1.47, "least_direct_gap_eV": 1.47, "magnetic_order": "none"}, "measured": ["The calculation began from the structure of COD 4119042 (Morris et al., Journal of the American Chemical Society, 2012, doi:10.1021/ja309386e)."], "notes_on_the_results": {"notes": ["Relaxed Rb₄Ge(P₂Se₆)₂: space group Pca2_1, 84 atoms in the primitive cell, 33.49 Å³ per atom, 3.51 g/cm³", "Neighbours: Rb1 and Rb2 have 8 Se at 3.53 to 4.03 Å [1 more Se at 4.37 to 4.39 Å]. Rb3 has 8 Se at 3.45 to 3.93 Å [1 more Se at 4.48 Å]. Rb4 has 7 Se at 3.45 to 4.07 Å [2 more Se at 4.32 to 4.34 Å]. Ge has 4 Se (1 at 2.40, 2 at 2.41 and 1 at 2.42 Å) [GeSe₄ tetrahedron, angles 105 to 115°]. P1, P2, P3 and P4 have 3 Se at 2.15 to 2.36 Å and 1 P at 2.30 to 2.32 Å. Se1 has 1 P at 2.17 Å and 4 Rb (3 at 3.45 to 3.59 and 1 at 4.02 Å). Se2 has 1 P at 2.33 Å, 1 Ge at 2.41 Å (P–Se–Ge 92°) and 1 Rb at 3.85 Å. Se3 has 1 P at 2.17 Å and 2 Rb at 3.66 and 3.70 Å. Se4 has 1 P at 2.34 Å, 1 Ge at 2.42 Å (P–Se–Ge 99°) and 2 Rb at 3.61 and 4.07 Å. Se5, Se7, Se8, Se9, Se10 and Se12 have 1 P at 2.15 to 2.17 Å and 3 Rb at 3.45 to 4.02 Å. Se6 and Se11 have 1 P at 2.36 Å, 1 Ge at 2.40 to 2.41 Å (P–Se–Ge 92 to 101°) and 2 Rb at 3.70 to 4.03 Å. The shortest Rb–P distance is 3.87 Å.", "DFT ends in this structure both from the starting structure and from a learned potential's guess.", "Formation energy: −0.559 eV per atom, from bcc Rb (space group Im-3m), Ge (space group Fd-3m), black P (space group Cmce; measured enthalpies usually start from red P or else from white P, which lies higher) and trigonal Se (space group P3_121).", "Magnetism: no moments survive from a start with parallel spins.", "Band gap (PBE): 1.47 eV, direct, at a point near k = (0, 0.24, 0). The valence bands are as high at Γ, to within 0.01 eV. Here k is in the reciprocal axes of the conventional cell."]}, "run_times": {"this_calculation": ["The learned potential PET-MAD, first guess at the structure, which DFT may not use (84 atoms): 20 s on 4 vCPUs (AMD EPYC).", "VASP, PBE single point, 3 runs (84 atoms): from 21 min (4 k-points, spin-polarised, light settings) to 41 min (8 k-points) on 32 vCPUs, summing to 97 min.", "The learned potential PET-OMat, finite-difference Hessian to precondition DFT's relaxation, 2 runs (84 atoms): 25 to 31 s each on 4 vCPUs (AMD EPYC).", "VASP, PBE relaxation, 2 runs (84 atoms, 4 k-points): 1.8 h (7 steps) and 3.6 h (9 steps) on 32 vCPUs.", "VASP, PBE single point with band energies (84 atoms, 6 k-points, bands at 75 k-points): 2.5 h on 32 vCPUs (AMD EPYC).", "Together these used 304 vCPU-hours."]}}